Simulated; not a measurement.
{"formula": "Ca2Al2O5", "space_group": "Ima2", "property": "point defect", "of": {"defect": "O vacancy", "site": ["O", "8c", 0.0104, 0.7477, 0.2447]}, "method": {"name": "DD-RSH-CAM supercell at one k-point, with the atoms relaxed from where r²SCAN left them after a search in PBEsol, and corrected for its size, with r²SCAN's changes of energy in a larger supercell of 216 atoms", "program": "VASP 6.6.1, with our DFT code for the band gap and the permittivities, and pydefect 0.10.1 for the correction", "known_error": "Seven anion vacancies' levels were 0.2 eV from measured ones on average; those tests had no larger supercell and no relaxation in the hybrid."}, "notes": ["An element's sites are numbered in the order in which the structure lists them.", "In our tests on nine oxides of Zn, Cd or main-group metals, DD-RSH-CAM's gap was always wider than the measured one, by 0.7 eV on average. So this gap may be too wide, and levels may lie nearer one edge or both than is given.", "The remaining notes are on the crystal's structure and ground state.", "The measured crystal that matches it was made under high pressure, and may be only metastable at normal pressure.", "The gap in r²SCAN is typically 20 to 30% too narrow, by our tests."], "caution": "Some of these results are doubtful; see the notes after them.", "values": {"host_band_gap_eV": 7.14, "stable_charges": [2, 1, 0], "further_charges_may_be_stable": true, "transition_levels": [{"charges": "+2/+1", "above_valence_band_eV": 4.33, "below_conduction_band_eV": 2.81}, {"charges": "+1/0", "above_valence_band_eV": 5.07, "below_conduction_band_eV": 2.07}], "capture_of_a_carrier": {"charge_before": 1, "captures": "hole", "zero_phonon_line_eV": 4.33, "relaxation_energy_eV": 1.57, "mean_phonon_energy_meV": 69, "huang_rhys_factor": 22.7, "classical_barrier_to_nonradiative_capture_eV": 1.21, "emission_peak_if_radiative_eV": 2.76, "emission_width_at_300_K_eV": 0.83}}, "structure": {"cell": {"a": 14.374, "b": 5.404, "c": 5.228}, "sites": [["Ca", "8c", 0.1074, 0.0245, 0], ["Al", "4a", 0, 0, 0.4936], ["Al", "4b", 0.25, 0.5744, 0.0427], ["O", "4b", 0.25, 0.6365, 0.3791], ["O", "8c", 0.0104, 0.7477, 0.2447], ["O", "8c", 0.1412, 0.0562, 0.4792]], "relaxed_in": "r²SCAN", "starting_structure": "a measured one from the Crystallography Open Database"}, "ground_state": {"method": "r²SCAN", "program": "our DFT code", "energy_above_hull_meV_per_atom": 0, "magnetic_order": "none"}, "notes_on_the_results": {"notes": ["Charges from +2 to 0 were calculated, in a supercell of 90 atoms whose images lie 11.0 Å apart. There, at one mean-value k-point, away from Γ, VASP relaxed 27 defect structures with PBEsol, and then, with r²SCAN, the best at each charge that the defect held. A relaxation stops, often at its first step in the second functional, once it is predicted to gain under 4 meV more in the first or 8 meV in the second, and that gain is counted. One that runs out of steps may have up to 50 meV left. The size correction (after Kumagai and Oba) uses a static permittivity of 9.8 to 14.3 by axis. Each of three sites of O had its own search through the charges. The numbers here are for the site O2, on which the defect costs least in r²SCAN, to within 0.1 eV, in mid-gap.", "VASP then relaxed the perfect cell and three of the defect's structures in DD-RSH-CAM, on the same lattice. The perfect cell's atoms moved by up to 0.01 Å, which gained 0.05 eV, and the defect's structures were given the same moves beforehand. The valence-band top is the perfect cell's highest level, moved by r²SCAN's step from its k-point to the true top. The gap of 7.14 eV is DD-RSH-CAM's by our DFT code on r²SCAN's structure, plus the 0.07 eV by which relaxing widened it at the cell's k-point. DD-RSH-CAM's share of exact exchange falls from 100% at short range to 31% at long range, which is the inverse of the crystal's electronic permittivity, and is half way between at 0.3 Å.", "With r²SCAN, VASP also relaxed the states that are stable or nearly so in a larger supercell, of 216 atoms whose images lie 14.4 Å apart, and corrected them likewise. That changed their energies by +0.03 eV at +2, 0.00 eV at +1 and +0.01 eV at 0. DD-RSH-CAM wasn't run in that cell, and its energies at those charges are given the same changes.", "As the Fermi level rises through the gap, the defect's charge seems to go from +2 to +1, then 0. (+2/+1) lies 4.33 eV above the valence-band top and 2.81 eV below the conduction-band bottom. (+1/0) lies 5.07 eV above the valence-band top and 2.07 eV below the conduction-band bottom.", "Counting from the valence-band top, the study from r²SCAN's energies, in HSE06's gap of 5.3 eV, has (+2/+1) at 2.94 eV; (+1/0) at 3.75 eV. That puts (+2/+1) 2.36 eV and (+1/0) 1.55 eV below HSE06's conduction-band bottom.", "At a charge of +2, its 2 nearest Al (at first 1.88 Å away) move about 0.2 Å outwards. At a charge of +1, with one unpaired electron, its 2 nearest Al (at first 1.88 Å away) move about 0.15 Å outwards. At a charge of 0, its 2 nearest Al (at first 1.88 Å away) move by under 0.05 Å on average.", "The defect's own relaxation in DD-RSH-CAM gained 0.03 eV at +2, 0.03 eV at +1 and 0.02 eV at 0.", "At a charge of +1 the defect can capture a hole from the valence-band top, which frees 4.33 eV. The atoms then move, by 1.9 amu^½ Å in mass-weighted distance, and give 1.57 eV to phonons, so the emission peaks at 2.76 eV. Of that relaxation, 0.48 eV is the correction for the cell's size, mostly for the ions' polarisation beyond it. The motion and its forces are only those within the cell. By the forces that set off that motion, the phonons' mean energy is 69 meV, and so the Huang–Rhys factor is 23. That makes the band 0.78 eV wide at half its height in the cold, and 0.83 eV at 300 K. The two states' parabolas cross 1.2 eV up, which is the classical barrier to capture without light. Any error in DD-RSH-CAM's gap passes into these energies. Stiff modes rule the phonons' mean energy, so the Huang–Rhys factor is a lower bound. This hybrid's light wasn't checked against measurement.", "No run was made at a negative charge, since the search stops where PBEsol shows no level of the defect's own for more electrons, so such a state isn't ruled out.", "The levels on the other sites are only for information, and are from r²SCAN's energies in the first supercell, counted from HSE06's valence-band top. On O3 it costs 0.47 eV more in mid-gap, and has (+2/+1) at 1.55 eV; (+1/0) at 2.76 eV. On O1 it costs 1.11 eV more in mid-gap, and has (+2/+1) at 1.56 eV; (+1/0) at 2.02 eV; (0/−1) at 4.78 eV; (−1/−2) at 5.07 eV. Another site is within 0.1 eV of the cheapest somewhere in the gap, and its donor, acceptor and deepest levels may differ from the reported site's by over 0.25 eV, so the real crystal may have both sites' levels.", "The study in r²SCAN has these doubts, which the hybrid hasn't tested. A separate search, for the crystal's neutral vacancies, which our DFT code relaxed from a learned potential's guesses, found this defect lower without the larger supercell, with a formation energy at the valence-band top of 0.76 eV at a charge of 0, though perhaps on another site. So a stable charge or a level may be missing or wrong here."]}, "run_times": {"this_property": ["Our DFT code, r²SCAN DFPT permittivity and Born charges with their ground state (18 atoms, 72 k-points, further k-points of its own for the field's response): 16 s on 16 vCPUs (AMD EPYC).", "Our DFT code, RPA@r²SCAN dielectric matrix at one q-point with its ground state (18 atoms, 4 k-points, 847 empty bands, 150 eV screening cutoff): 21 s on 16 vCPUs (AMD EPYC).", "Our DFT code, DD-RSH-CAM single point (18 atoms, 32 k-points): 46 s on 16 vCPUs (AMD EPYC).", "Our DFT code, DD-RSH-CAM's screened stand-in single point with band energies (18 atoms, 32 k-points, bands at 2 k-points): 90 s on 16 vCPUs (AMD EPYC).", "Our DFT code, r²SCAN single point (18 atoms, 72 k-points): 12 s on 4 vCPUs (AMD EPYC).", "Our DFT code, HSE06 single point with band energies (18 atoms, 32 k-points, bands at 2 k-points): 44 s on 16 vCPUs (AMD EPYC).", "Our DFT code, r²SCAN single point with band energies (18 atoms, 128 k-points, bands at 4 k-points): 16 s on 4 vCPUs (AMD EPYC).", "Our DFT code, r²SCAN DFPT Γ-point phonons, permittivity and Born charges with their ground state (18 atoms, 72 k-points, further k-points of its own for the field's response): 36 s on 16 vCPUs (AMD EPYC).", "pydefect, finite-size charge corrections, 32 runs: 2 to 4 s each on 4 vCPUs, summing to 77 s.", "Its runs, timed or not, include those on the perfect crystal, and the semilocal search for the defect's structures."]}}